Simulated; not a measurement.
{"formula": "K4HfSe4", "space_group": "P4_2/nmc", "property": "effective masses", "method": {"name": "r²SCAN+rVV10 without spin–orbit coupling or phonons, as the bare bands' conductivity masses, averaged over each edge's carriers at 300 K", "program": "The DFT code and BoltzTraP2 26.3.1", "known_error": "We have no test on bands as narrow as its holes', whose masses depend strongly on the functional, and whose real carriers often hop as small polarons, while in our tests the electrons' masses of 12 semiconductors were 8% off HSE06's."}, "notes": ["A carrier's mass is the harmonic mean over directions.", "The distance to the next band is the least at one k-point, among the states within 0.1 eV of the edge.", "The remaining notes are on the crystal's structure and ground state.", "The gap in r²SCAN+rVV10 is typically 20 to 30% too narrow, by our tests."], "caution": "The crystal's structure or ground state is in some doubt; see the notes after the results.", "values": {"electron_mass_mₑ": 0.63, "electron_masses_by_direction_mₑ": {"in the ab plane": 0.56, "along c": 0.86}, "electron_density_of_states_mass_mₑ": 0.61, "effective_density_of_conduction_states_at_300_K_per_cm3": 1.2e+19, "conduction_bottom_at": "Γ", "distance_to_the_next_conduction_band_eV": 0.28, "hole_mass_mₑ": 3.2, "hole_masses_by_direction_mₑ": {"in the ab plane": 2.6, "along c": 5.7}, "hole_density_of_states_mass_mₑ": 2.9, "effective_density_of_valence_states_at_300_K_per_cm3": 1.2e+20, "valence_top_at": "Γ", "distance_to_the_next_valence_band_eV": 0.05}, "structure": {"origin_choice": 2, "cell": {"a": 9.177, "c": 7.269}, "sites": [["K", "8g", 0.25, 0.0269, 0.6037], ["Hf", "2a", 0.75, 0.25, 0.75], ["Se", "8g", 0.25, 0.5281, 0.0505]], "relaxed_in": "r²SCAN+rVV10", "starting_structure": "a calculated one from the Alexandria database"}, "ground_state": {"method": "r²SCAN+rVV10", "program": "dft", "energy_above_hull_meV_per_atom": 6, "magnetic_order": "none"}, "notes_on_the_results": {"notes": ["The remaining notes are on the crystal's structure and ground state.", "The crystal lies 6 meV per atom above another structure of this formula, one built by analogy with a form of K₄SnSe₄, in space group Pnma."]}, "run_times": {"this_property": ["r²SCAN+rVV10 single point with band energies, 5 runs (18 atoms, 16 k-points): from 15 s (bands at 18 k-points) to 91 s (bands at 320 k-points) on 16 vCPUs, summing to 4.4 min.", "BoltzTraP2, band interpolation and Boltzmann transport (18 atoms, 9 bands, 177 irreducible k-points): 3 s on 4 vCPUs (Intel Xeon).", "Together these used 70 vCPU-minutes."]}}